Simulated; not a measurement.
{"formula": "CaRuB4", "space_group": "Pbam", "property": "relaxed structure and formation energy", "method": {"name": "r²SCAN", "program": "dft", "known_error": "On alloys and other crystals with few anions or none in our tests, it missed measured formation enthalpies by 0.05 eV per atom and volumes by 1.5% on average. Its competing phases and elements may have used any of our builds. Put on one zero, their energies agreed within 0.13 meV per atom in nine of ten, but about one magnetic run in fifty ended in another state."}, "notes": ["A learned potential took the relaxation's first steps, and DFT finished it. No distortion of lower symmetry was looked for, except any that an order of spins or orbitals brings, so the crystal may be unstable against one.", "The hull is built from a list of measured and predicted phases of these elements, in the same method. Most of those were relaxed by a learned potential and then loosely by DFT, which in a few left the potential's cell as it was.", "In our tests the cohesive energies of 22 transition metals missed by 0.4 eV per atom on average, and a compound carries its elements' errors in proportion.", "The states at the Fermi level are averaged over about 0.1 eV.", "A label such as B1 counts that element's sites, in the structure's order.", "The formation energy is relative to fcc Ca, hcp Ru and α-rhombohedral B.", "Our list of phases has no other structure of this formula, so none was compared."], "values": {"formation_energy_eV_per_atom": -0.443, "energy_above_hull_meV_per_atom": 27, "cohesive_energy_eV_per_atom": 5.97, "band_gap_eV": 0.0, "states_at_fermi_level_per_eV_per_atom": 0.32, "unenhanced_sommerfeld_coefficient_mJ_per_K2_per_mol_of_atoms": 0.76, "density_g_per_cm3": 5.05, "volume_Å3_per_atom": 10.11, "magnetic_order": "none", "dimensions_of_bonding": 3, "is_polar": false, "nearest_neighbours_Å": {"B–B": 1.72, "Ru–B": 2.28, "Ca–B": 2.63}, "neighbours": {"Ca": "14 B at 2.63 to 2.76 Å and 4 Ru at 3.03 to 3.10 Å", "Ru": "10 B at 2.28 to 2.35 Å, 1 Ru at 2.56 Å and 4 Ca at 3.03 to 3.10 Å", "B1": "3 B (1 at 1.75, 1 at 1.83 and 1 at 1.85 Å), 2 Ru at 2.34 Å and 4 Ca (2 at 2.70 and 2 at 2.76 Å)", "B2": "3 B (1 at 1.72 and 2 at 1.75 Å), 4 Ru (2 at 2.34 and 2 at 2.35 Å) and 2 Ca at 2.63 Å", "B3": "3 B (1 at 1.75, 1 at 1.78 and 1 at 1.83 Å), 2 Ru at 2.32 Å and 4 Ca at 2.74 Å", "B4": "3 B (2 at 1.83 and 1 at 1.85 Å), 2 Ru at 2.28 Å and 4 Ca (2 at 2.73 and 2 at 2.76 Å)"}, "shortest_distances_of_other_pairs_Å": {"Ca–Ca": 3.52}, "lowest_mixture_of_other_formulas": [{"formula": "CaB6", "space_group": "Pm-3m", "share_of_atoms": 0.473, "formation_energy_eV_per_atom": -0.477, "structure_is_from": "the Materials Project"}, {"formula": "Ca2Ru3B5", "space_group": "C2", "share_of_atoms": 0.451, "formation_energy_eV_per_atom": -0.466, "structure_is_by_analogy": true}, {"formula": "Ca2Ru7B8", "space_group": "P4_2/m", "share_of_atoms": 0.077, "formation_energy_eV_per_atom": -0.455, "structure_is_by_analogy": true}], "energy_above_that_mixture_meV_per_atom": 27}, "structure": {"cell": {"a": 5.963, "b": 11.548, "c": 3.523}, "sites": [["Ca", "4g", 0.1285, 0.1506, 0], ["Ru", "4g", 0.1337, 0.4131, 0], ["B", "4h", 0.0249, 0.6914, 0.5], ["B", "4h", 0.1124, 0.5468, 0.5], ["B", "4h", 0.1364, 0.9691, 0.5], ["B", "4h", 0.2152, 0.8156, 0.5]], "relaxed_in": "r²SCAN", "before_relaxation": {"source": "a calculated one from the Alexandria database", "space_group": "Pbam", "cell": {"a": 5.98, "b": 11.582, "c": 3.538}, "sites": [["Ca", "4g", 0.129, 0.1505, 0], ["Ru", "4g", 0.1347, 0.4128, 0], ["B", "4h", 0.0246, 0.6918, 0.5], ["B", "4h", 0.1124, 0.5469, 0.5], ["B", "4h", 0.1358, 0.9688, 0.5], ["B", "4h", 0.2145, 0.8152, 0.5]]}}, "notes_on_the_results": {"notes": ["The relaxed crystal is itself among the listed phases, one from Alexandria.", "No lower state came from starting with parallel or opposed spins."]}, "run_times": {"relaxation_and_ground_state": ["The learned potential PET-MAD, first guess at the structure, which DFT may not use (24 atoms): 13 s on 4 vCPUs (AMD EPYC).", "r²SCAN single point, 3 runs (24 atoms): from 22 s (48 k-points, spin-polarised) to 28 s (150 k-points, light settings) on 4 vCPUs, summing to 72 s.", "r²SCAN single point, 8 runs: from 10 s (24 atoms, 360 k-points) to 31 s (24 atoms, 150 k-points, spin-polarised, light settings) on 16 vCPUs, summing to 2.4 min.", "r²SCAN relaxation (24 atoms, 160 k-points, 5 steps): 9 s on 16 vCPUs (AMD EPYC).", "r²SCAN single point with band energies (24 atoms, 210 k-points, bands at 179 k-points): 9 s on 16 vCPUs (AMD EPYC).", "Together these used 49 vCPU-minutes."]}}